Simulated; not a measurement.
{"film": "amorphous InGaZnO₄ of low density (5.53 g/cm³)", "defect": "an oxygen vacancy", "series": "Oxygen vacancies in amorphous InGaZnO₄ of low density (5.53 g/cm³), from site to site", "method": "Plane-wave PAW DFT in our DFT code, at the one k-point (¼, ¼, ¼) and at the film's own fixed lattice. r²SCAN found the structures, with the middle of a smooth cutoff at 330 eV in the searches and then at 540 eV. HSE06, DD-PBE0 and HISS are single points at those structures, at 510 eV. DD-PBE0 has 1/ε∞ = 0.292 of exact exchange, by the film's calculated ε∞, and HISS is a double range-separated hybrid. An even number of electrons was relaxed without spin, and then tested for a lower magnetic state in r²SCAN, but in the hybrids only at saddles with a narrow gap. \"HSE06, relaxed\" is no single point, but has each structure converged again in HSE06. At each charge DFT relaxed starting structures about the site, and for a full shell that stayed there a learned potential proposed more. The lowest form at the site was taken, which needn't be the lowest in the cell. Where hops were searched, it then settled, step by step, into any lower minimum that it reaches with its electrons kept, either over less than 0.2 eV or, if that minimum is no hop away, by a way no higher than its lowest hop. Values are for the settled form unless they say otherwise. A vacancy lies at that O site of the perfect film which is left over when all O are matched to those by the least movement, so it can move while trapped electrons stay on some of the same metals. An ionised one often settles at another site, and its main level then includes that move. Annealing, which wasn't done, would let an ionised one find lower sites and the glass close up further about it, and so raise its levels. A formation energy has the Fermi level at the conduction edge, counts O from ½O₂ and H from ½H₂ at rest, and has Kumagai and Oba's correction for a charge's images. A level (q/q′) is the Fermi level at which those charges tie. Levels are counted from the same method's conduction edge in the perfect cell, with its atoms at rest, so a negative one is in the gap and a positive one in the band. That edge is at Γ, from a 2×2×2 mesh. Electrons that spread over more than a quarter of the atoms are the band's, and give no value. Atoms' shares and charges, lengths and harmonic wavenumbers are r²SCAN's. A free energy adds the ideal gas and three modes for each atom that comes or goes, and no other change in the film's vibrations or edges. To see whether the glass itself had relaxed, each full shell's form was undone, with any missing O put back in the best of up to 25 holes. A form one hop away wasn't, and may include such a gain. It's the end of one of the lowest few hops, and others may end lower. In, Ga and Zn count as bonded to O within 2.65, 2.35 and 2.5 Å, and to H within 2.45, 2.2 and 2.25. A bond to O is broken or made if it passes that by 0.15 Å on both sides. Coordinates are in Å from the O, the vacant site, the H or the middle of two H.", "film's_making": "The film is modelled by 8 cubic, periodic and stoichiometric cells of 168 atoms, with no surface and no hydrogen of their own. A learned potential cooled each from a melt, at 10 K/ps from 1,900 to 700 K, in a swollen box that it then released, which left it less dense, with wider voids. r²SCAN relaxed the cells to zero pressure, though a cube keeps a shear stress of about 1 GPa, and aged them: it put a vacancy (neutral, and +2) or a proton at each O, or a hydride beside each metal atom, relaxed, undid that and relaxed again, and kept any form that was over 0.04 eV lower with no O–O or metal–metal bond. A wider search can still find lower ones. A sputtered or ALD film isn't made so, and its structure may differ.", "known_errors": "At 34 sites r²SCAN's search was repeated with twice the effort and another seed. Of their 60 forms, 49 kept their energy within 0.05 eV. Seven came out lower, by up to 0.4 eV (about 30% of r²SCAN's gap), and four higher, by up to 0.75. Forms in five compositions were relaxed again in cells eight times as large, in r²SCAN at the lower cutoff and with no new search. Some bare vacancies then gave their electrons to the band, and fell by 0.4 to 1.5 eV (30% of r²SCAN's gap or more), so the small cell can hold forms that a film wouldn't. They were all three neutral ones whose filled level lay within 0.3 eV of the conduction edge, three of 13 from there to 0.7, and seven of nine at +1 within 0.6, but none of 13 deeper forms. With electrons kept at the defect, 39 levels moved by 0.05 eV (root mean square; 4% of that gap), and 81 formation energies by 0.06, but 20 others, in which more than five atoms move over 0.5 Å, by 0.18 (15%). At the same structures, 16 r²SCAN levels differed in VASP by 0.04 eV, and 40 formation energies by 0.07 (root mean squares; 3 and 5% of the gap). From each method's conduction edge, 29 levels lay on average 0.57 eV higher in r²SCAN than in the RPA with G₀W₀'s edge, and 0.40 higher in HSE06 (19 and 14% of G₀W₀'s gap). DD-PBE0's and HISS's differed from the RPA's by 2 and 5% of it (root mean squares), though their gaps are 17% wider. Where the ionised vacancy barely stays at its site, how far it settles depends on the search. ", "lab_check": "We found no measured thermodynamic level or formation energy of this defect in an amorphous film, so those and their trends with composition are unchecked. In crystalline ZnO, each method makes the vacancy deep, with no stable +1 charge, as is observed. Its filled level's depth there was 32% (1.0 eV) less than its absorption peak's energy in HSE06, which misses our bar of 0.8 eV, and 9 to 11% less in DD-PBE0 and HISS. With no bar set, 53 neutral vacancies' filled levels in amorphous InGaZnO₄ were compared with the mean optical depths of states in two sorts of transistor, which were put down to vacancies only by comparison with DFT. On average HSE06's were 17 and 31% too shallow, DD-PBE0's 36 and 13% too deep, and HISS's within 15%. HSE06's gap of amorphous InGaZnO₄ is 21% under measured ones, and DD-PBE0's and HISS's are 8 to 9% over.", "cell": {"atoms": "In24 Ga24 Zn24 O96", "side_Å": 12.94, "film's_density_g/cm³": 5.53}, "site": "cell 2, site 81 (In2Ga), an O that was chosen at random, apart from its cell's others", "that_O_in_the_perfect_film": {"its_metals_(and_how_many_O_each_has)": "Ga at 1.89 Å (4 O), In at 2.10 Å (5 O), In at 2.11 Å (6 O)", "Bader_charge_e": -1.31, "electron's_potential_energy_over_the_mean_at_O_eV": 0.03, "atoms_within_3.5_Å_xyz": "O 0.00 0.00 0.00; Ga 0.71 1.20 1.27; In -1.54 -1.40 0.28; In -0.29 0.97 -1.85; O 1.84 -0.07 2.03; O -1.58 2.33 -0.89; O -0.77 -2.54 -1.32; O -0.75 1.86 2.32; Ga 0.87 -2.13 -2.07; O 1.32 2.77 0.58; O -2.72 -0.25 1.52; O 1.87 -2.53 -0.55; O 0.73 -0.63 -3.09; O 1.44 2.06 -2.04; In 2.97 -1.30 0.73; O -2.22 0.20 -2.48; Zn -1.71 0.19 3.03"}, "cell's_gap_eV": {"r²SCAN": 1.25, "HSE06": 2.41, "DD-PBE0": 3.51, "HISS": 3.3, "HSE06, relaxed": 2.49}, "calculated_static_permittivity_in_the_correction": 11.0, "charges": [{"charge": "+2", "starting_structures": "29, of which 2 went to another place or bonding", "film's_change": {"furthest_move": "In by 1.75 Å", "move_over_0.5_Å": "2 In, 1 Ga, 3 Zn and 3 O", "bonds_broken": "2 In–O and 4 Zn–O", "bonds_made": "1 In–O, 1 Ga–O and 3 Zn–O"}, "atoms_within_3.5_Å_xyz": "In -1.80 -1.55 0.07; O 1.56 -0.05 2.04; O 1.45 -2.11 -0.34; O -1.43 2.22 -0.88; O -2.48 -0.07 1.28; In -0.29 1.45 -2.44; Ga 1.22 1.78 2.02; Ga 0.77 -2.07 -2.05; O -0.97 -2.41 -1.60; Zn -1.37 0.15 2.77; O -0.62 1.98 2.37; O 0.89 -0.51 -3.00; In 2.86 -1.17 0.84; O 1.61 2.00 -1.96; O -2.16 0.24 -2.56", "formation_energy_eV": {"r²SCAN": 3.17, "HSE06": 3.4, "DD-PBE0": 4.39, "HISS": 4.43, "HSE06, relaxed": 3.46}, "of_which_the_images'_correction_in_r²SCAN_eV": 0.43}, {"charge": "+1", "starting_structures": "5", "trapped_electrons": {"of_the_highest_filled_level": "In with 4 O has 20% (and gains 0.35 e), In with 4 O has 18% (and gains 0.33 e)", "closest_of_those_metals": "In–In at 3.05 Å, against 3.42 in the perfect film"}, "film's_change": {"furthest_move": "Ga by 1.01 Å", "move_over_0.5_Å": "1 Ga, 3 Zn and 2 O", "bonds_broken": "5 Zn–O", "bonds_made": "1 Ga–O and 4 Zn–O"}, "trapped_electrons'_Kohn–Sham_level_eV": {"r²SCAN": -0.95, "HSE06": -1.58, "DD-PBE0": -2.58, "HISS": -2.21, "HSE06, relaxed": -1.55}, "formation_energy_eV": {"r²SCAN": 3.32, "HSE06": 3.38, "DD-PBE0": 3.9, "HISS": 4.02, "HSE06, relaxed": 3.41}, "of_which_the_images'_correction_in_r²SCAN_eV": 0.12}, {"charge": "0", "starting_structures": "31", "trapped_electrons": {"of_the_highest_filled_level": "In with 4 O has 19% (and gains 0.61 e), In with 4 O has 18% (and gains 0.54 e)", "closest_of_those_metals": "In–In at 2.75 Å, against 3.42 in the perfect film"}, "film's_change": {"furthest_move": "Ga by 1.00 Å", "move_over_0.5_Å": "1 Ga, 3 Zn, 1 O and 1 In", "bonds_broken": "1 Ga–O and 4 Zn–O", "bonds_made": "1 Ga–O and 4 Zn–O"}, "atoms_within_3.5_Å_xyz": "In -0.30 0.63 -1.38; In -1.48 -1.38 0.06; O 1.65 -0.04 1.94; O 1.61 -2.23 -0.53; O -1.53 2.24 -0.77; Ga 1.15 1.76 2.00; O 1.27 1.90 -1.91; O -2.64 -0.21 1.45; Ga 0.90 -2.12 -2.24; O -0.67 1.97 2.46; In 2.94 -1.18 0.71; Zn -1.55 0.13 2.89; O 0.78 -0.58 -3.22; O -2.24 0.24 -2.52; O -0.87 -2.59 -2.00; O 1.47 3.03 0.71; O -0.98 -3.13 1.21", "trapped_electrons'_Kohn–Sham_level_eV": {"r²SCAN": -0.89, "HSE06": -1.54, "DD-PBE0": -2.52, "HISS": -2.11, "HSE06, relaxed": -1.59}, "formation_energy_eV": {"r²SCAN": 2.75, "HSE06": 2.49, "DD-PBE0": 2.54, "HISS": 2.72, "HSE06, relaxed": 2.5}}], "level_(+2/0)_from_the_conduction_edge_eV": {"r²SCAN": -0.21, "HSE06": -0.46, "DD-PBE0": -0.92, "HISS": -0.86, "HSE06, relaxed": -0.48}, "stable_charge_at_the_conduction_edge,_before_any_hop": {"r²SCAN": "0", "HSE06": "0", "DD-PBE0": "0", "HISS": "0", "HSE06, relaxed": "0"}, "those_methods_agree_on_it": true, "levels_with_every_charge_at_the_chosen_site_eV": {"(+2/+1)": {"r²SCAN": 0.16, "HSE06": -0.02, "DD-PBE0": -0.49, "HISS": -0.42, "HSE06, relaxed": -0.05}, "(+1/0)": {"r²SCAN": -0.57, "HSE06": -0.89, "DD-PBE0": -1.36, "HISS": -1.3, "HSE06, relaxed": -0.92}}, "correlation_energy_U_there,_the_second_electron's_level_less_the_first's_eV": {"r²SCAN": -0.73, "HSE06": -0.87, "DD-PBE0": -0.87, "HISS": -0.89, "HSE06, relaxed": -0.86}, "notes": ["At charge +2, it settled further once its search was pooled with another in this cell.", "At charge +2, the film doesn't go back once the defect is undone, but in r²SCAN stays 0.20 eV over where it began.", "At charge +1, the program warns of unconfirmed_state in HSE06, DD-PBE0, HISS and relaxed HSE06."], "note_on_the_runs": "A run of rough relaxations has up to four, with the time of all and the steps of the longest.", "run_times": ["rough r²SCAN relaxations of a search, in our DFT code, 29 runs (167 to 168 atoms): 52 to 570 s each on 8 vCPUs (AMD EPYC, Intel Xeon).", "relaxations with a learned potential, and not DFT, 2 runs (167 atoms): 6 to 7 s each on one shared H100.", "rough r²SCAN relaxations of a search, in our DFT code, 9 runs (167 to 168 atoms): 150 to 1,391 s each on 4 vCPUs (AMD EPYC, AMD EPYC 9755, Intel Xeon).", "r²SCAN relaxation and single point, in our DFT code, 5 runs (167 to 168 atoms): 222 to 677 s each on 8 vCPUs (AMD EPYC, AMD EPYC 9755).", "single points in HSE06, DD-PBE0, HISS, with the search for lower states, in our DFT code (167 atoms): 52 s on one H100.", "HSE06 relaxation and single point, in our DFT code (167 atoms): 36 s on one H100.", "single points in HSE06, DD-PBE0, HISS, with the search for lower states, in our DFT code, 3 runs (167 to 168 atoms): 42 to 175 s each on one H200.", "HSE06 relaxation and single point, in our DFT code, 3 runs (167 to 168 atoms): 19 to 69 s each on one H200.", "the molecule O₂ in each method, in our DFT code (2 atoms): 229 s on 8 vCPUs (AMD EPYC).", "r²SCAN force constants by finite differences, in our DFT code (168 atoms): 188 s on 8 vCPUs (AMD EPYC).", "single points in r²SCAN, HSE06, DD-PBE0, HISS, with the search for lower states, in our DFT code (168 atoms): 119 s on one H200.", "single points in HSE06, with the search for lower states, in our DFT code (168 atoms): 36 s on one H200."]}